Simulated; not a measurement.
{"formula": "Ba2Zn2Si3", "space_group": "Cmcm", "property": "electric field gradients and quadrupole couplings", "method": {"name": "r²SCAN", "program": "dft", "known_error": "In our tests on 74 crystals, 83 quadrupole couplings of various elements lay typically 10% from the measured ones, and within 25% four times in five, though small ones can be far off."}, "notes": ["The gradients are for atoms at rest. Vzz is the tensor's principal value of largest size. A coupling is the size of eQVzz/h, for the isotope's tabulated quadrupole moment Q (Stone, IAEA, INDC(NDS)-0833, 2021). A site's number counts its element's sites in the structure's order."], "caution": "Some of these results are doubtful; see the notes after them.", "values": {"sites": {"Ba1": {"Vzz_1e21_V_per_m2": -3.98, "asymmetry": 0.19, "isotope": "137Ba", "quadrupole_coupling_size_MHz": 22.7, "highest_NQR_line_MHz": 11.4}, "Ba2": {"Vzz_1e21_V_per_m2": 3.78, "asymmetry": 0.81, "isotope": "137Ba", "quadrupole_coupling_size_MHz": 21.6, "highest_NQR_line_MHz": 11.9}, "Zn": {"Vzz_1e21_V_per_m2": 3.93, "asymmetry": 0.38, "Vzz_axis": "along a", "isotope": "67Zn", "quadrupole_coupling_size_MHz": 11.6, "highest_NQR_line_MHz": 3.39}, "Si1": {"Vzz_1e21_V_per_m2": 3.97, "asymmetry": 0.67}, "Si2": {"Vzz_1e21_V_per_m2": -2.6, "asymmetry": 0.5}}}, "structure": {"cell": {"a": 5.099, "b": 18.866, "c": 6.857}, "sites": [["Ba", "4c", 0, 0.0517, 0.25], ["Ba", "4c", 0, 0.8395, 0.25], ["Zn", "8f", 0, 0.3192, 0.5592], ["Si", "4c", 0, 0.2262, 0.25], ["Si", "8f", 0, 0.4439, 0.078]], "relaxed_in": "r²SCAN", "starting_structure": "a calculated one from the Alexandria database"}, "ground_state": {"method": "r²SCAN", "program": "dft", "energy_above_hull_meV_per_atom": 129, "magnetic_order": "none"}, "notes_on_the_results": {"notes": ["At Ba1, Ba2, Si1 and Si2, a coarser mesh of k-points may change the gradient by up to a quarter, or by 0.04 × 10²¹ V/m² where it is small.", "Where the asymmetry is near 1, Vzz's sign and axis say little."]}, "run_times": {"this_property": ["r²SCAN single point with electric field gradients, 2 runs (14 atoms): 16 s (288 k-points) and 19 s (640 k-points) on 16 vCPUs (Intel Xeon)."]}}